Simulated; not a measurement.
{"formula": "ThNBr", "space_group": "P4/nmm", "property": "lattice thermal conductivity", "of": {"temperature_K": 600}, "method": {"name": "the phonons' Boltzmann equation with three-phonon, four-phonon and isotope scattering, and wave-like tunnelling between branches, on forces from r²SCAN+rVV10", "program": "Our DFT code, phono3py 4.13 and FourPhonon 1.3, with our own scripts for the force constants", "known_error": "In our test of r²SCAN near 300 K on 44 crystals that are bonded in three dimensions, it lay typically 13% above single crystals' measured values and 50% above polycrystals', and one in ten was off by a factor of 2."}, "notes": ["The crystal is taken as perfectly ordered, and any mixing of its elements on one kind of site, as in a solid solution, would usually lower the conductivity, and greatly if their masses differ widely.", "The conductivity is a mean over directions, for the perfect lattice as it is at 0 K, whether or not that survives to this temperature.", "The force constants were fitted to the forces in 108 randomly displaced supercells, with Born charges found by perturbation theory in our DFT code with r²SCAN.", "The strongest bonds set the cubic forces' share, which says little of a loosely held atom.", "The carriers' medians are weighted by the heat that each mode carries, and that of the free path needn't be the product of the other two. These medians follow whichever modes still carry the heat, so more scattering can raise them.", "The carriers' speed along a direction is only its part that way, and the figures that name no direction are of the mean.", "Branches are counted from the lowest at each wavevector.", "The phonons' mesh has 2,025 wavevectors, and a listed mode's share of the heat is that of all its equivalent wavevectors together. The modes nearest Γ also stand for the longer waves that the mesh misses, so their shares, and those of the lowest frequencies, depend on the mesh. The four-phonon rates are sampled at random, so the lifetime and share of a mode that is scattered mostly that way can be far off.", "Tunnelling between branches is in the conductivity, and is left out of the shares of the heat and of the medians.", "The grains' walls are taken to scatter every phonon. The values by axis within one grain have the bulk crystal's tunnelling.", "Wavevectors q are in the reciprocal axes of the conventional cell.", "The vibrations are calculated without spin–orbit coupling, which can shift them with such heavy atoms.", "The remaining notes are on the crystal's structure and ground state.", "The gap in r²SCAN+rVV10 is typically 20 to 30% too narrow, by our tests."], "caution": "The crystal's structure or ground state is in some doubt; see the notes after the results.", "values": {"conductivity_W_per_m_K": 3.9, "conductivity_by_axis_W_per_m_K": {"a": 5.5, "b": 5.5, "c": 0.79}, "isotopically_pure_conductivity_W_per_m_K": 3.9, "conductivity_in_100_nm_grains_W_per_m_K": 3.4, "conductivity_by_axis_within_one_100_nm_grain_W_per_m_K": {"a": 4.7, "b": 4.7, "c": 0.68}, "frequency_below_which_heat_is_carried_in_100_nm_grains_cm-1": {"50%": 88, "90%": 464}, "percent_of_heat_by_the_lowest_three_branches_in_100_nm_grains": 50, "lattice_thermal_diffusivity_mm2_per_s": 2.1, "isochoric_heat_capacity_MJ_per_m3_K": 1.88, "heat_carriers": {"median_free_path_nm": 8.8, "median_speed_km_per_s": 2.5, "median_lifetime_ps": 4.4, "percent_of_heat_capacity_that_carries_half_the_heat": 6.7}, "heat_carriers_along_the_best_direction": {"median_speed_km_per_s": 2.1, "median_lifetime_ps": 4.3, "percent_of_heat_capacity_that_carries_half_the_heat": 4.4}, "heat_carriers_along_the_worst_direction": {"median_speed_km_per_s": 1.1, "median_lifetime_ps": 5.3, "percent_of_heat_capacity_that_carries_half_the_heat": 1.3}, "frequency_below_which_heat_is_carried_cm-1": {"50%": 74, "90%": 450}, "percent_of_heat_by_frequency_cm-1": {"0 to 100": 59, "100 to 200": 13, "200 to 300": 0, "300 to 400": 8, "400 to 500": 15, "500 to 600": 2, "over 600": 3}, "percent_of_heat_by_branch": {"1": 19, "2": 20, "3": 17, "4": 2, "5": 2, "6": 3, "7 to 18": 38}, "modes_that_carry_the_most_heat": [{"branch": 3, "at": "q = (1/15, 0, 0)", "equivalent_wavevectors": 4, "frequency_cm-1": 25, "speed_km_per_s": 4.4, "lifetime_ps": 52, "percent_of_heat": 3.4}, {"branch": 2, "at": "q = (1/15, 1/15, 0)", "equivalent_wavevectors": 4, "frequency_cm-1": 20, "speed_km_per_s": 2.6, "lifetime_ps": 93, "percent_of_heat": 1.8}, {"branch": 3, "at": "q = (1/15, 0, 1/9)", "equivalent_wavevectors": 8, "frequency_cm-1": 28, "speed_km_per_s": 4.1, "lifetime_ps": 13, "percent_of_heat": 1.2}, {"branch": 2, "at": "q = (1/15, 0, 0)", "equivalent_wavevectors": 4, "frequency_cm-1": 17, "speed_km_per_s": 3.1, "lifetime_ps": 30, "percent_of_heat": 1.0}, {"branch": 2, "at": "q = (2/15, 1/15, 1/9)", "equivalent_wavevectors": 16, "frequency_cm-1": 35, "speed_km_per_s": 2.7, "lifetime_ps": 15, "percent_of_heat": 0.9}, {"branch": 2, "at": "q = (1/15, 0, 1/9)", "equivalent_wavevectors": 8, "frequency_cm-1": 20, "speed_km_per_s": 2.9, "lifetime_ps": 17, "percent_of_heat": 0.7}, {"branch": 2, "at": "q = (1/15, 1/15, 1/9)", "equivalent_wavevectors": 8, "frequency_cm-1": 23, "speed_km_per_s": 2.5, "lifetime_ps": 24, "percent_of_heat": 0.7}, {"branch": 2, "at": "q = (2/15, 1/15, 0)", "equivalent_wavevectors": 8, "frequency_cm-1": 34, "speed_km_per_s": 2.8, "lifetime_ps": 22, "percent_of_heat": 0.7}], "heat_capacity_weighted_anharmonic_linewidth_percent_of_frequency": 2.2, "cubic_forces_at_classical_thermal_displacements_percent_of_harmonic": 16, "four_phonon_percent_of_heat_carrying_phonons_scattering": 15, "tunnelling_percent_of_conductivity": 3}, "structure": {"origin_choice": 2, "cell": {"a": 4.093, "c": 7.585}, "sites": [["Th", "2c", 0.25, 0.25, 0.1514], ["N", "2a", 0.75, 0.25, 0], ["Br", "2c", 0.25, 0.25, 0.6334]], "relaxed_in": "r²SCAN+rVV10", "starting_structure": "a calculated one from the Materials Project"}, "ground_state": {"method": "r²SCAN+rVV10", "program": "our DFT code", "energy_above_hull_meV_per_atom": 0, "magnetic_order": "none"}, "repeats": [{"of": "the phonons' Boltzmann equation", "report": ["Lattice thermal conductivity at 600 K: 3.92 W/(m K), as a mean over directions. phono3py solved the phonons' Boltzmann equation with three-phonon and isotope scattering, and FourPhonon's rates of four-phonon scattering. The force constants were fitted to the forces of VASP's r²SCAN+rVV10 in 108 randomly displaced supercells, with Born charges found by perturbation theory in our DFT code with r²SCAN. VASP repeated the displaced supercells, on our DFT code's structure, and its restoring forces differ by 1.2%. The whole fit was made again, to its forces alone.", "It is 5.48 in the plane of a and b, and 0.80 along c.", "The heat capacity is 1.88 MJ/(m³ K). In displacements as large as classical thermal motion's, the cubic forces are 16% of the harmonic ones. The strongest bonds set that figure, which says little of a loosely held atom. Over all the modes, most of which carry little heat, the phonons' widths are on average 2.1% of their frequencies. Four-phonon collisions make 16% of the scattering of those that carry the heat.", "Half of the heat is carried by phonons below 74 cm⁻¹, and nine tenths below 453, in a spectrum that reaches 669 and whose widest gap runs from 194 to 355. Half is carried by free paths of over 9.2 nm, in modes that hold 6.5% of the heat capacity. Half is carried by phonons that are faster than 2.5 km/s, and half by those that live longer than 4.4 ps. These medians follow whichever modes still carry the heat, so more scattering can raise them. Those figures are of the mean over directions. In the worst one, half of the heat is carried by modes that hold 1.3% of the heat capacity, and the carriers' velocities have a median component that way of 1.1 km/s, and their lifetimes a median of 5.3 ps. In the best, those are 4.3%, 2.1 km/s and 4.4 ps.", "It would be 24% higher without four-phonon scattering, the same with one isotope of each element, and 3% lower by relaxation times, which treat every collision as resisting the flow. Tunnelling between modes gives 3% of it, or 0.14 W/(m K), which is left out of the shares of the heat above. Our own correction for the longest sound waves, which phono3py's mesh samples poorly, gives 5% of it. In grains of 100 nm, whose walls scatter every phonon, it is 3.37 W/(m K), or 86% as much. Tunnelling isn't calculated again for the mean values without four-phonon scattering, with one isotope of each element and in grains, but is held at 0.14 W/(m K).", "Any Born charges are our DFT code's, and the same programs solved the Boltzmann equation for both."], "run_times": {"this_calculation": ["phono3py and FourPhonon, phonon Boltzmann transport with three-phonon scattering and randomly sampled four-phonon processes, after a fit of force constants to given forces (6 atoms, 2,025 three-phonon q-points): 3.7 min on 16 vCPUs (Intel Xeon)."]}}], "notes_on_the_results": {"notes": ["The conductivity would be 24% higher without four-phonon scattering, and 3% lower in the relaxation-time approximation.", "Our own correction for the longest sound waves, which phono3py's mesh samples poorly, gives 5% of the conductivity.", "Tunnelling isn't calculated again for the mean values without four-phonon scattering, with one isotope of each element and in grains, but is held at 0.13 W/(m K).", "By the fitted force constants, the lowest optical mode at Γ is 79 cm⁻¹, moving the atoms mostly perpendicular to c, with 75% of its kinetic energy on Br and 25% on Th; and the lowest mode of the waves that double the cell, at Z, is 32 cm⁻¹, moving the atoms mostly perpendicular to c, with 91% of its kinetic energy on Th. Under 40 cm⁻¹ the fit can be off by tens of cm⁻¹, and can hide a weak instability.", "A separate calculation of its harmonic spectrum, by frozen waves, found no imaginary mode at its own wavevectors.", "The remaining notes are on the crystal's structure and ground state.", "The crystal's strongest bonds, judged by their lengths, formed layers before its relaxation, and now form a three-dimensional network."]}, "run_times": {"this_property": ["Our DFT code, r²SCAN+rVV10 single point, 110 runs: from 11 s (18 atoms, 12 k-points) to 32 s (30 atoms, 2×2×2 k-mesh) on 4 vCPUs (AMD EPYC), summing to 38 min.", "Our DFT code, r²SCAN+rVV10 single point, 2 runs (30 atoms, 10 k-points): 9 to 13 s each on 16 vCPUs (AMD EPYC).", "Our DFT code, r²SCAN DFPT permittivity and Born charges with their ground state (6 atoms, 64 k-points, further k-points of its own for the field's response): 13 s on 4 vCPUs (AMD EPYC).", "phono3py and FourPhonon, phonon Boltzmann transport with three-phonon scattering and randomly sampled four-phonon processes, after a fit of force constants to given forces (6 atoms, 2,025 three-phonon q-points): 5.5 min on 16 vCPUs (AMD EPYC)."]}}